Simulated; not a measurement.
{"formula": "Bi2MnTiO6", "space_group": "Pm", "property": "orbital make-up of the electronic states", "method": {"name": "r²SCAN+U (U = 1.7 eV on Mn and 1.4 eV on Ti), with Löwdin's projections of the states", "program": "our DFT code", "known_error": "In our tests on eleven compounds of Cr to Ni, VASP's U, which acts on other orbitals than our DFT code's, gave the d states 1 to 9 points more of the valence edge, in one made the lowest empty state another band's, and moved the d states' centre up by up to 0.4 eV and the anion's p down by up to 0.6 in the five where those were compared, while another choice of orbitals often changes a share by 10 to 60% of itself."}, "notes": ["Our DFT code projects the states on free atoms' orbitals, made orthogonal by Löwdin's method, and our own script averages over energy, so counts and shares are approximate.", "A shell's centre is the mean energy of the middle 80% of its filled states, over all its element's atoms, and its marks are the means around their 10% and 90% points. Its count includes its share of the bonds, so a formally empty shell has one too.", "What a shell has below the lowest energy that is counted, as in the 2s bands of N, O and F, is left out, so its count can be short.", "Energies are from the valence-band top, and states are counted down to −12 eV, or −17 for Bi 6s. A shell may have gaps between its marks, so its centre is a mean and needn't be a level. Weight in a distant band can pull a mark far out, and the centre too.", "The U lowers the filled states of the shell that it acts on and raises the empty ones, so these figures depend on its size.", "The shares of the highest filled and the lowest empty state are means over any states that are degenerate with them. Those within 0.3 eV can differ, since a flatter band nearby can outweigh that state.", "The rest of the states lies in shells that aren't named, such as most elements' outer s, or in no orbital, as between the atoms. Most metals' empty p shells aren't projected on, so their neighbours' counts and shares take in part of that weight.", "These states are calculated without spin–orbit coupling, which would split Bi 6p.", "The remaining notes are on the crystal's structure and ground state.", "In our tests on oxides, the gap in r²SCAN with a U missed measured ones by 0.5 eV on average, and was about as often too wide as too narrow.", "With spin–orbit coupling a gap in r²SCAN+U is usually too narrow, so it needn't be nearer the real one than the gap without.", "r²SCAN+U can choose the wrong magnetic order, or give one to a crystal that really has none."], "structure": {"cell": {"a": 4.911, "b": 5.429, "c": 5.43, "beta": 92.76}, "sites": [["Bi", "1a", 0, 0, 0], ["Bi", "1b", 0.0248, 0.5, 0.5374], ["Mn", "1a", 0.4445, 0, 0.5689], ["Ti", "1b", 0.4206, 0.5, 0.0874], ["O", "1a", 0.8473, 0, 0.6255], ["O", "1b", 0.7814, 0.5, 0.1084], ["O", "2c", 0.2894, 0.2669, 0.3243], ["O", "2c", 0.2864, 0.2593, 0.8407]], "relaxed_in": "r²SCAN+U (U = 1.7 eV on Mn and 1.4 eV on Ti)", "starting_structure": "a calculated one from the Alexandria database"}, "values": {"filled_shells": {"Bi 6s": {"electrons_per_atom": 1.7, "centre_eV": -9.13, "lower_mark_eV": -10.5, "upper_mark_eV": -2.4}, "Bi 6p": {"electrons_per_atom": 1.4, "centre_eV": -4.3, "lower_mark_eV": -5.6, "upper_mark_eV": -1.9}, "Mn 3d": {"electrons_per_atom": 5.2, "centre_eV": -2.02, "lower_mark_eV": -4.7, "upper_mark_eV": -0.1}, "Ti 3d": {"electrons_per_atom": 1.9, "centre_eV": -3.99, "lower_mark_eV": -5.5, "upper_mark_eV": -2.0}, "O 2p": {"electrons_per_atom": 5.0, "centre_eV": -3.39, "lower_mark_eV": -5.6, "upper_mark_eV": -1.5}}, "shares_within_0.3_eV_of_the_valence_band_top_percent": {"Mn 3d": 50, "O 2p": 41, "Ti 3d": 3, "Bi 6p": 1, "Bi 6s": 1, "the rest": 4}, "shares_within_0.3_eV_of_the_conduction_band_bottom_percent": {"Bi 6p": 65, "O 2p": 10, "Ti 3d": 3, "Mn 3d": 2, "Bi 6s": 1, "the rest": 18}, "shares_of_the_highest_filled_state_percent": {"Mn 3d": 48, "O 2p": 45, "Ti 3d": 1, "Bi 6p": 1, "Bi 6s": 1, "the rest": 3}, "shares_of_the_lowest_empty_state_percent": {"Bi 6p": 67, "O 2p": 8, "Mn 3d": 3, "Ti 3d": 3, "Bi 6s": 1, "the rest": 19}}, "ground_state": {"method": "r²SCAN+U", "program": "our DFT code", "energy_above_hull_meV_per_atom": 37, "magnetic_order": "antiferromagnetic"}, "run_times": {"this_property": ["Our DFT code, r²SCAN+U single point with density of states (20 atoms, 80 k-points, 810-point k-mesh for the density of states, spin-polarised): 1.7 min on 16 vCPUs (AMD EPYC)."]}}